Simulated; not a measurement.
{"formula": "La6AgAu3", "space_group": "P2_1/m", "property": "orbital make-up of the electronic states", "method": {"name": "r²SCAN, with Löwdin's projections of the states", "program": "our DFT code", "known_error": "In our tests on 61 crystals, our DFT code and VASP agreed within 0.05 eV on a centre and 1 point on a share nine times in ten, but another choice of orbitals often changes a share by 10 to 60% of itself, and typically moves a centre by 0.1 eV, or by 0.3 for an early metal's d and 0.7 for a metal's p."}, "notes": ["Our DFT code projects the states on free atoms' orbitals, made orthogonal by Löwdin's method, and our own script averages over energy, so counts and shares are approximate.", "A shell's centre is the mean energy of the middle 80% of its filled states, over all its element's atoms, and its marks are the means around their 10% and 90% points. Its count includes its share of the bonds, so a formally empty shell has one too.", "Energies are from the Fermi level, and states are counted down to −12 eV, or −17 for La 5d. A shell may have gaps between its marks, so its centre is a mean and needn't be a level. Weight in a distant band can pull a mark far out, and the centre too.", "Densities of states are of both spins, and are converged to about 5%, except beside narrow peaks and in dips. Those at the Fermi level are averaged over about 0.1 eV, so beside a steep edge they take in its tail.", "The rest of the states lies in shells that aren't named, such as most elements' outer s, or in no orbital, as between the atoms. Most metals' empty p shells aren't projected on, so their neighbours' counts and shares take in part of that weight.", "The d shell of La is wide enough to take in part of the neighbours' states, so its weight in the filled states and at the Fermi level can be too high.", "The f shell of La is empty in the free atom, so its count is mixed in from other states, and its weight in the filled states and at the Fermi level depends much on the projection.", "These states are calculated without spin–orbit coupling, which would split Au 5d."], "values": {"filled_shells": {"La 5d": {"electrons_per_atom": 2.3, "centre_eV": -1.67, "lower_mark_eV": -5.1, "upper_mark_eV": -0.2}, "La 4f": {"electrons_per_atom": 0.1, "centre_eV": -1.71, "lower_mark_eV": -5.1, "upper_mark_eV": -0.1}, "Ag 4d": {"electrons_per_atom": 9.7, "centre_eV": -5.11, "lower_mark_eV": -5.3, "upper_mark_eV": -4.9}, "Au 5d": {"electrons_per_atom": 9.5, "centre_eV": -5.02, "lower_mark_eV": -5.6, "upper_mark_eV": -4.5}}, "states_at_the_fermi_level_per_eV_per_atom": 0.83, "mean_states_per_eV_per_atom_in_ranges_from_the_fermi_level": {"−1.5 to 0 eV": 0.83, "−0.3 to 0 eV": 0.81, "0 to 0.3 eV": 0.93, "0 to 1.5 eV": 1.43}, "shares_at_the_fermi_level_percent": {"La 5d": 69, "La 4f": 9, "Au 5d": 2, "Ag 4d": 1, "the rest": 19}, "states_at_the_fermi_level_per_eV_per_atom_of_its_element": {"La 5d": 0.96, "La 4f": 0.12, "Ag 4d": 0.057, "Au 5d": 0.065}}, "structure": {"cell": {"a": 9.503, "b": 5.162, "c": 12.543, "beta": 105.79}, "sites": [["La", "2e", 0.0428, 0.25, 0.1075], ["La", "2e", 0.1443, 0.25, 0.7323], ["La", "2e", 0.3825, 0.25, 0.3661], ["La", "2e", 0.6298, 0.25, 0.8791], ["La", "2e", 0.6267, 0.25, 0.1419], ["La", "2e", 0.8086, 0.25, 0.4854], ["Ag", "2e", 0.4131, 0.25, 0.6354], ["Au", "2e", 0.0418, 0.25, 0.3573], ["Au", "2e", 0.2891, 0.25, 0.9818], ["Au", "2e", 0.8264, 0.25, 0.7351]], "relaxed_in": "r²SCAN", "starting_structure": "a calculated one from the Alexandria database"}, "ground_state": {"method": "r²SCAN", "program": "our DFT code", "energy_above_hull_meV_per_atom": 38, "magnetic_order": "none"}, "notes_on_the_results": {"notes": ["Within 1.5 eV of the Fermi level the density of states, per eV and atom and averaged over about 0.1 eV, is highest (2.91) at the upper end of that range. Within 1.5 eV of the Fermi level it is lowest (0.53) at the lower end of that range."]}, "run_times": {"this_property": ["Our DFT code, r²SCAN single point with density of states (20 atoms, 84 k-points, 546-point k-mesh for the density of states): 5.6 min on 16 vCPUs (Intel Xeon)."]}}